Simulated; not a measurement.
{"formula": "Ca2MgIr2Sn3", "space_group": "Cm", "property": "Mössbauer parameters", "of": {"nucleus": "193Ir"}, "method": {"name": "r²SCAN", "program": "dft", "known_error": "These runs use's own PAW data, which differ from the ground state's."}, "notes": ["Spin–orbit coupling is left out, which can move the gradients at and beside Ir and Sn. In our tests it moved some heavy elements' by next to nothing, and Bi's in Bi₂Se₃ by over half."], "structure": {"cell": {"a": 10.621, "b": 4.377, "c": 7.647, "beta": 90.49}, "sites": [["Ca", "2a", 0, 0, 0], ["Ca", "2a", 0.1323, 0, 0.5022], ["Mg", "2a", 0.4094, 0, 0.3038], ["Ir", "2a", 0.2799, 0, 0.9929], ["Ir", "2a", 0.8539, 0, 0.5104], ["Sn", "2a", 0.4212, 0, 0.6962], ["Sn", "2a", 0.7132, 0, 0.8049], ["Sn", "2a", 0.722, 0, 0.2064]], "relaxed_in": "r²SCAN", "starting_structure": "a calculated one from the Open Quantum Materials Database"}, "values": {"sites": {"Ir1": {"isomer_shift_mm_per_s": 0.14, "quadrupole_splitting_mm_per_s": -1.84, "Vzz_1e21_V_per_m2": -11.1, "asymmetry": 0.71, "Vzz_axis": "along b"}, "Ir2": {"isomer_shift_mm_per_s": 0.26, "quadrupole_splitting_mm_per_s": 1.52, "Vzz_1e21_V_per_m2": 9.83, "asymmetry": 0.01, "Vzz_axis": "at 76° to its shortest bond (to Sn)"}}, "mean_isomer_shift_mm_per_s": 0.2}, "ground_state": {"method": "r²SCAN", "program": "dft", "energy_above_hull_meV_per_atom": 0, "magnetic_order": "none"}, "notes_on_the_results": {"notes": ["The parameters are for atoms at rest. Velocities are for the γ ray of 73 keV. The splitting has the sign of eQVzz, for the ground level's tabulated quadrupole moment Q of +751 mb (Stone, IAEA, INDC(NDS)-0833, 2021). A site's number counts its element's sites in the structure's order.", "By Löwdin's projections in the DFT code, Ir1's d orbitals hold 8.31 electrons, and dxy + dx²−y² − (dxz + dyz)/2 − dz² is +0.09, with z along the axis of Vzz; Ir2's d orbitals hold 8.40 electrons, and dxy + dx²−y² − (dxz + dyz)/2 − dz² is −0.04, with z along the axis of Vzz. These counts move charge from anions to cations, so they compare only between sites with like neighbours, and to about 0.03 electron. A positive imbalance makes Vzz more positive, but uneven p orbitals, which aren't counted, often outweigh it.", "The isomer shift is against Ir metal, from the density at the nucleus by a straight line that is fitted to the measured shifts of 7 sites. So few sites make the known error itself unsure, and five of them are complex ions, which we calculated in salts of our own choice."]}, "run_times": {"this_property": ["r²SCAN single point with electric field gradients (8 atoms, 2,240 k-points): 1.8 min on 16 vCPUs (Intel Xeon).", "r²SCAN single point with electric field gradients on a coarser k-mesh as a check (8 atoms, 1,080 k-points): 1.8 min on 4 vCPUs (Intel Xeon).", "r²SCAN single point (8 atoms, 540 k-points): 19 s on 16 vCPUs (AMD EPYC).", "Together these used 42 vCPU-minutes."]}}